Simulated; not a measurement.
{"formula": "Ta2GaN", "space_group": "P6_3/mmc", "property": "relaxed structure and formation energy", "method": {"name": "r²SCAN", "program": "dft", "known_error": "On compounds other than oxides and halides in our tests, it missed measured formation enthalpies by 0.06 eV per atom and volumes by 1.6% on average. Its competing phases and elements may have used any of our builds. Put on one zero, their energies agreed within 0.13 meV per atom in nine of ten, but about one magnetic run in fifty ended in another state."}, "notes": ["A learned potential took the relaxation's first steps, and DFT finished it. No distortion of lower symmetry was looked for, except any that an order of spins or orbitals brings, so the crystal may be unstable against one.", "The values with spin–orbit coupling rest on a further run, with no atom moved. All the others leave it out.", "The hull is built from a list of measured and predicted phases of these elements, in the same method. Most of those were relaxed by a learned potential and then loosely by DFT, which in a few left the potential's cell as it was.", "In our tests the cohesive energies of 22 transition metals missed by 0.4 eV per atom on average, and a compound carries its elements' errors in proportion.", "The states at the Fermi level are averaged over about 0.1 eV.", "The formation energy is relative to bcc Ta, α-Ga and N₂ molecules.", "Our list of phases has no other structure of this formula, so none was compared."], "values": {"formation_energy_eV_per_atom": -0.712, "energy_above_hull_meV_per_atom": 132, "cohesive_energy_eV_per_atom": 6.6, "band_gap_eV": 0.0, "states_at_fermi_level_per_eV_per_atom": 0.29, "unenhanced_sommerfeld_coefficient_mJ_per_K2_per_mol_of_atoms": 0.69, "density_g_per_cm3": 13.59, "volume_Å3_per_atom": 13.62, "magnetic_order": "none", "formation_energy_with_spin_orbit_eV_per_atom": -0.709, "band_gap_with_spin_orbit_eV": 0.0, "states_at_fermi_level_with_spin_orbit_per_eV_per_atom": 0.3, "dimensions_of_bonding": 3, "is_polar": false, "nearest_neighbours_Å": {"Ta–N": 2.2, "Ta–Ga": 2.79}, "neighbours": {"Ta": "3 N at 2.20 Å, 3 Ga at 2.79 Å and 9 Ta (6 at 2.95 and 3 at 3.26 Å)", "Ga": "6 Ta at 2.79 Å and 6 Ga at 2.95 Å [anticuboctahedron]", "N": "6 Ta at 2.20 Å [NTa₆ octahedron, angles 84 to 96°]"}, "lowest_mixture_of_other_formulas": [{"formula": "TaN", "space_group": "P-62m", "share_of_atoms": 0.454, "formation_energy_eV_per_atom": -1.359, "structure_is_from": "the Materials Project"}, {"formula": "Ta10Ga6N", "space_group": "P-31m", "share_of_atoms": 0.391, "formation_energy_eV_per_atom": -0.487, "structure_is_by_analogy": true}, {"formula": "Ta5Ga13", "space_group": "Cmmm", "share_of_atoms": 0.155, "formation_energy_eV_per_atom": -0.232, "structure_is_by_analogy": true}], "energy_above_that_mixture_meV_per_atom": 132}, "structure": {"cell": {"a": 2.954, "c": 14.41}, "sites": [["Ta", "4f", "1/3", "2/3", 0.5964], ["Ga", "2c", "1/3", "2/3", 0.25], ["N", "2a", 0, 0, 0]], "relaxed_in": "r²SCAN", "before_relaxation": {"source": "a calculated one from the Open Quantum Materials Database", "space_group": "P6_3/mmc", "cell": {"a": 2.976, "c": 14.415}, "sites": [["Ta", "4f", "1/3", "2/3", 0.596], ["Ga", "2c", "1/3", "2/3", 0.25], ["N", "2a", 0, 0, 0]]}}, "notes_on_the_results": {"notes": ["Through its 3 N, Ta shares edges with 3 Ta, and corners with 9 Ta (Ta–N–Ta 84 to 180°). That count leaves out Ga.", "The relaxed crystal is itself among the listed phases, one built by analogy with a form of V₂GaN.", "No lower state came from starting with parallel spins.", "Its electrons could fill whole bands, but these overlap the next by at least 0.73 eV."]}, "run_times": {"relaxation_and_ground_state": ["The learned potential PET-MAD, first guess at the structure, which DFT may not use (8 atoms): 12 s on 4 vCPUs (Intel Xeon).", "r²SCAN single point, 5 runs (8 atoms): from 4 s (128 k-points, spin-polarised) to 16 s (432 k-points, light settings) on 4 vCPUs, summing to 48 s.", "r²SCAN relaxation, 2 runs (8 atoms): 7 s (441 k-points, 6 steps) and 11 s (1,156 k-points, 4 steps) on 4 vCPUs (Intel Xeon 6975P-C).", "r²SCAN single point with band energies (8 atoms, 507 k-points, bands at 174 k-points): 15 s on 4 vCPUs (Intel Xeon 6975P-C).", "r²SCAN single point with density of states (8 atoms, 200 k-points, 1,600-point k-mesh for the density of states): 17 s on 4 vCPUs (Intel Xeon).", "r²SCAN+SOC single point with density of states (8 atoms, 200 k-points, 1,600-point k-mesh for the density of states): 18 s on 4 vCPUs (AMD EPYC 9R45).", "Together these used 8.5 vCPU-minutes."]}}